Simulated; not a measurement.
{"formula": "Mg2SbS", "space_group": "R-3m", "property": "orbital make-up of the electronic states", "method": {"name": "r²SCAN, with Löwdin's projections of the states", "program": "our DFT code", "known_error": "In our tests on 61 crystals, our DFT code and VASP agreed within 0.05 eV on a centre and 1 point on a share nine times in ten, but another choice of orbitals often changes a share by 10 to 60% of itself, and typically moves a centre by 0.1 eV, or by 0.3 for an early metal's d and 0.7 for a metal's p."}, "notes": ["Our DFT code projects the states on free atoms' orbitals, made orthogonal by Löwdin's method, and our own script averages over energy, so counts and shares are approximate.", "A shell's centre is the mean energy of the middle 80% of its filled states, over all its element's atoms, and its marks are the means around their 10% and 90% points. Its count includes its share of the bonds, so a formally empty shell has one too.", "Energies are from the Fermi level, and states are counted down to −17 eV. A shell may have gaps between its marks, so its centre is a mean and needn't be a level. Weight in a distant band can pull a mark far out, and the centre too.", "Densities of states are of both spins, and are converged to about 5%, except beside narrow peaks and in dips. Those at the Fermi level are averaged over about 0.1 eV, so beside a steep edge they take in its tail.", "The rest of the states lies in shells that aren't named, such as most elements' outer s, or in no orbital, as between the atoms. Most metals' empty p shells aren't projected on, so their neighbours' counts and shares take in part of that weight.", "These states are calculated without spin–orbit coupling, which would split Sb 5p."], "structure": {"cell": {"a": 3.742, "c": 21}, "sites": [["Mg", "6c", 0, 0, 0.2372], ["Sb", "3a", 0, 0, 0], ["S", "3b", 0, 0, 0.5]], "relaxed_in": "r²SCAN", "starting_structure": "a calculated one from the Alexandria database"}, "values": {"filled_shells": {"Sb 5s": {"electrons_per_atom": 1.9, "centre_eV": -9.46, "lower_mark_eV": -10.8, "upper_mark_eV": -5.9}, "Sb 5p": {"electrons_per_atom": 4.3, "centre_eV": -2.69, "lower_mark_eV": -5.3, "upper_mark_eV": -0.7}, "S 3p": {"electrons_per_atom": 5.4, "centre_eV": -4.7, "lower_mark_eV": -6.3, "upper_mark_eV": -3.0}}, "states_at_the_fermi_level_per_eV_per_atom": 0.24, "mean_states_per_eV_per_atom_in_ranges_from_the_fermi_level": {"−1.5 to 0 eV": 0.17, "−0.3 to 0 eV": 0.21, "0 to 0.3 eV": 0.22, "0 to 1.5 eV": 0.19}, "shares_at_the_fermi_level_percent": {"Sb 5p": 89, "Sb 5s": 1, "S 3p": 1, "the rest": 8}, "states_at_the_fermi_level_per_eV_per_atom_of_its_element": {"Sb 5s": 0.013, "Sb 5p": 0.84, "S 3p": 0.01}}, "ground_state": {"method": "r²SCAN", "program": "our DFT code", "energy_above_hull_meV_per_atom": 115, "magnetic_order": "none"}, "notes_on_the_results": {"notes": ["Within 1.5 eV of the Fermi level the density of states, per eV and atom and averaged over about 0.1 eV, is highest (0.24) at +0.05 eV. Within 1.5 eV of the Fermi level it is lowest (0.15) at −1.00 eV."]}, "run_times": {"this_property": ["Our DFT code, r²SCAN single point with density of states (4 atoms, 11×11×11 k-mesh, 20×20×20 k-mesh for the density of states): 6 s on 16 vCPUs (AMD EPYC)."]}}